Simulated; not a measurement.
{"property": "binding of a point defect to a dislocation", "host": "CdTe", "host_structure": "zinc-blende", "dislocation": "30° Shockley partial", "burgers_vector": "1/6⟨112⟩, 2.68 Å long", "line": "⟨110⟩", "glide_plane": "{111}", "core": "Cd core", "form": "glide set, unreconstructed", "defect": "As in place of Te", "series": ["Substitutes for Te, and its vacancy, at the 30° Shockley partial (Cd core) in CdTe, by defect", "As in place of Te at the dislocations of CdTe, by dislocation"], "definition": "The defect's energy in the perfect crystal less that at its best place found at the core, each over the same cell without it, so that a positive value means attraction. The defect is defined by the atoms added and removed, and may take any shape. The main value has the Fermi level at the middle of each method's own gap, and on each side the charge that HSE06 makes stable there, among those found. The cores' own bands keep their filling.", "cell": "A periodic cell of 576 atoms, 18.5 Å long along the line, has two straight dislocations of opposite sign, joined by a ribbon of intrinsic stacking fault. Each lies 22 Å from the nearest other, and the cell was strained to cancel its mean stress, except along the line. The two cores are chemically unlike, and can carry opposite charges, which shifts each one's electrostatic potential. One dislocation takes the defect.", "method": "Plane-wave PAW DFT in our DFT code, at 0 K, with no vibrations or spin–orbit coupling. Every run has a cutoff of 330 eV (the middle of its fade, and below the program's default for many elements), with our DFT code's larger frozen core for Cd and Te, and Gaussian smearing of 0.01 eV. r²SCAN relaxed the structures, at its own lattice. The values in HSE06 and a dielectric-dependent r²SCAN hybrid (13.3% exact exchange, which is 1/ε∞ in r²SCAN) are single points on those. Each supercell's energy follows our DFT code's search for lower electronic states, magnetic ones included. The reference is a perfect supercell of 576 atoms with the same length along the line. Forces are under 0.02 eV/Å, at the k-point (¼, ¼, ¼). Charged cells have Kumagai and Oba's correction, with r²SCAN's static permittivity (a mean of 10.7), and the two cells are aligned by the potential at the atoms farthest from the cores. A charge counts only where our own test finds its carriers bound to the defect, and not spread through the cell or along a core. A carrier that only a hybrid's own relaxation would trap is missed.", "search": "At the core the learned potential PET-MAD made 57 relaxations, from unlike sites and from random leaps. At each charge of the main search another learned potential relaxed 34 starts. DFT relaxed 10 structures: the lowest of those and some sites picked for their strain or bonding, and at other charges its own lowest and some with a bond opened. The perfect crystal was searched likewise, with 6 in DFT.", "known_errors": "This kind of calculation missed its small check against measurements. In Si, r²SCAN binds neutral O 44% and neutral B 90% more strongly than measured, and neutral Au 53% more weakly, though measurements average over sites. A weaker check of sites, mostly against images of nitride alloys, passed with 9 of 10: in eight cases in GaN, AlN and diamond (four from one experiment) r²SCAN puts the solute on the observed side of the core, as its size alone would, and in GaN it picks the dislocation that gathers more Al, but not the one that gathers more Mg. Binding energies in other hosts, and the charge levels, are unchecked. In 15 repeats, a cell with 1.8 times the atoms changed r²SCAN's binding by 0.025 eV (3%) on average, and by up to 0.08 eV (20%) for a charged dopant in GaAs. In 5, a longer line changed it by 0.016 eV (1%) on average. In 29 random cases, two searches from different seeds, one twice as wide and neither with exchanges of atoms, gave main values within 0.05 eV in 25. For a vacancy and an interstitial in SiC they differed by 0.6 and 0.7 eV (19 and 66%). In 6 cases the energy at some charge differed by over 0.1 eV, so the other charges and the levels are less sure. On 67 bindings in 14 semiconductors, r²SCAN in VASP differed by 0.024 eV (2%) on average, and at most by 0.18 eV (43%), for Cu in InP. That leaves out five in which VASP ended in another spin state, and those in which it gave no value. In 58 tests of r²SCAN, PBEsol and RPBE on small cells, these settings gave forces within 0.5% of those at 600 eV with the default cores.", "doubts": ["A charged defect's binding here includes the electrostatic potential of a charged line, which depends on the distance to the other core, and in a real crystal on its screening."], "charge": {"at_the_core": -1, "in_the_perfect_crystal": -1}, "binding_energy_eV": {"r²SCAN": 0.47, "HSE06": 0.49, "dielectric-dependent r²SCAN hybrid": 0.49}, "agreement": "All find attraction. They span 0.02 eV, or 4% of their mean size.", "by_charge": {"+1": {"r²SCAN at the core": "leaves holes in a band", "r²SCAN in the perfect crystal": "3 Cd + 1 Te at 2.61–2.70 Å, 0.0 μB, and metastable, as freeing carriers to a band gains 0.34 eV"}, "0": {"r²SCAN at the core": "leaves holes in a band", "r²SCAN in the perfect crystal": "4 Cd at 2.59–2.60 Å, 1.0 μB"}, "−1": {"r²SCAN at the core": "4 Cd at 2.53–2.62 Å, 0.0 μB", "r²SCAN in the perfect crystal": "4 Cd at 2.58 Å, 0.0 μB", "binding_eV": {"r²SCAN": 0.47, "HSE06": 0.49}}}, "charge_levels": {"about": "Transitions between the charges that count, in eV above the perfect crystal's valence edge, so with no shallow, hydrogen-like ones. HSE06 has only the charges that r²SCAN makes stable, or nearly so, in or near its gap, at the core or in the crystal. The core's are given only within the window in which the clean core stays neutral, as judged by the clean array's bands and by opening or forming a bond to trap two carriers, with like trials of one.", "r²SCAN": {"crystal's_gap": 1.17, "in_the_perfect_crystal": {"0/−1": 0.08}, "window": [0.36, 1.12], "at_the_core": "none found", "binding_eV_with_the_Fermi_level_at_the_window's_ends": [0.47, 0.47]}, "HSE06": {"crystal's_gap": 1.52, "in_the_perfect_crystal": {"+1/−1": 0.19}, "window": [0.38, 1.46], "at_the_core": "none found", "binding_eV_with_the_Fermi_level_at_the_window's_ends": [0.49, 0.49]}}, "by_place": {"about": "r²SCAN's binding at each unlike place that it relaxed, with the charge −1 there and in the perfect crystal.", "columns": ["x from the core's middle (Å)", "y", "the clean site's volume (% over the crystal's)", "nearest atoms", "binding (eV)"], "rows": [[-2.3, -1.1, 2.2, "4 Cd at 2.53–2.62 Å", 0.47], [2.4, -1.1, 3.3, "4 Cd at 2.53–2.62 Å", 0.46], [0.0, 2.9, -1.3, "4 Cd at 2.52–2.59 Å", 0.43], [3.5, -4.9, -0.1, "4 Cd at 2.58–2.60 Å", 0.23], [-10.7, 10.2, 0.0, "4 Cd at 2.58 Å", -0.01, "between the dislocations"]]}, "structures_in_r²SCAN": {"about": "Of the main states. Atoms are given in Å from the guest, with z along the line, and at the core y normal to {111}. The crystal's nearest neighbours are 2.84 Å apart. A Löwdin charge depends on its basis, and suits only a comparison of the two places.", "clean_core": {"period_ang": 4.64, "in_9.27_ang_of_line": {"rings_of_3_4_5_or_7_atoms": {}, "atoms_without_their_four_usual_neighbours": {"Cd bonded to 3 Te": 2}}, "shortest_and_longest_bonds_ang": {"Cd–Te": [2.75, 2.91]}, "least_and_greatest_bond_angle_deg": [93, 125]}, "at_the_core": {"ang_from_the_core's_middle": 2.6, "side": "away from the extra half-plane (stretched)", "clean_site's_Voronoi_volume_percent_over_the_crystal's": 2.2, "clean_site's_neighbours": {"Cd": 4}, "electron's_potential_energy_at_the_clean_site_over_the_far_atoms'_eV": -0.48, "nearest_atoms": "4 Cd at 2.53–2.62 Å", "ang_off_its_site": 0.06, "host_atoms_that_moved_over_0.3_bonds": 0, "Lowdin_charge_e": -1.4, "moment_added_to_the_cell_muB": 0.0, "charge_correction_eV": 0.06, "atoms": ["As 0.00 0.00 0.00", "Cd 2.18 1.16 -0.56", "Cd -1.29 0.95 2.04", "Cd 0.28 -2.59 0.18", "Cd -1.27 0.90 -2.10", "Te -2.36 -3.74 0.18", "Te 1.72 -3.68 -2.03", "Te -1.60 3.80 1.93", "Te -0.05 0.00 4.56", "Te -3.97 0.02 2.26", "Te -3.96 0.01 -2.37", "Te -0.04 0.02 -4.63", "Te 2.37 3.96 -0.61", "Cd 2.31 1.25 3.92", "Te 1.70 -3.68 2.53", "Te 4.63 0.04 -1.35", "Te -1.60 3.73 -2.69"]}, "in_the_perfect_crystal": {"nearest_atoms": "4 Cd at 2.58 Å", "ang_off_its_site": 0.01, "host_atoms_that_moved_over_0.3_bonds": 0, "Lowdin_charge_e": -1.41, "moment_added_to_the_cell_muB": 0.0, "charge_correction_eV": 0.06, "atoms": ["As 0.00 0.00 0.00", "Cd 2.43 0.85 0.00", "Cd -0.01 -2.58 -0.01", "Cd -1.21 0.86 -2.11", "Cd -1.21 0.86 2.11", "Te 1.32 -3.76 2.28", "Te -3.97 0.02 2.32", "Te -3.97 0.02 -2.32", "Te -1.33 3.74 -2.32", "Te 2.68 3.74 0.00", "Te -1.33 3.74 2.32", "Te 1.32 -3.77 -2.28", "Te -2.64 -3.77 0.00", "Te -0.01 0.02 4.60", "Te 3.99 0.02 2.28", "Te -0.02 0.02 -4.60", "Te 4.00 0.02 -2.28"]}}, "run_times": ["r²SCAN relaxation of the host alone in the dipole's cell, with a search for lower electronic states, in our DFT code (576 atoms): 81 s on one H200.", "a search of a defect's sites and shapes, with the learned potential PET-MAD, 2 runs (576 atoms): 234 to 262 s each on 16 vCPUs (AMD EPYC, AMD EPYC 9755).", "r²SCAN relaxation of the defect in the dipole's cell, with a search for lower electronic states, in our DFT code, 10 runs (576 atoms): 75 to 507 s each on one H100.", "relaxations with a learned potential, and not DFT, 6 runs (576 atoms): 4 to 8 s each on one shared H100.", "HSE06 single point of the defect in the dipole's cell, with a search for lower electronic states, in our DFT code (576 atoms): 204 s on one H100.", "HSE06 single point of the host alone in the dipole's cell, with a search for lower electronic states, in our DFT code (576 atoms): 143 s on one H200.", "r²SCAN relaxation of carriers that the clean core traps, in the dipole's cell, with a search for lower electronic states, in our DFT code, 2 runs (576 atoms): 77 to 381 s each on one H200.", "r²SCAN relaxation of carriers that the clean core traps, in the dipole's cell, with a search for lower electronic states, in our DFT code, 4 runs (576 atoms): 81 to 231 s each on one H100.", "dielectric-dependent r²SCAN hybrid single point of the defect in the dipole's cell, with a search for lower electronic states, in our DFT code (576 atoms): 259 s on one H100.", "dielectric-dependent r²SCAN hybrid single point of the host alone in the dipole's cell, with a search for lower electronic states, in our DFT code (576 atoms): 204 s on one H200.", "r²SCAN relaxation of the host alone in the perfect supercell, with a search for lower electronic states, in our DFT code (576 atoms): 61 s on one H100.", "r²SCAN relaxation of the defect in the perfect supercell, with a search for lower electronic states, in our DFT code, 6 runs (576 atoms): 77 to 216 s each on one H100.", "HSE06 single point of the defect in the perfect supercell, with a search for lower electronic states, in our DFT code, 3 runs (576 atoms): 187 to 231 s each on one H100.", "HSE06 single point of the host alone in the perfect supercell, with a search for lower electronic states, in our DFT code (576 atoms): 135 s on one H200.", "dielectric-dependent r²SCAN hybrid single point of the defect in the perfect supercell, with a search for lower electronic states, in our DFT code (576 atoms): 286 s on one H100.", "dielectric-dependent r²SCAN hybrid single point of the host alone in the perfect supercell, with a search for lower electronic states, in our DFT code (576 atoms): 201 s on one H200."]}